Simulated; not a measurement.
{"formula": "CuCo4S8", "space_group": "F-43m", "property": "electric field gradients and quadrupole couplings", "method": {"name": "r²SCAN", "program": "dft", "known_error": "In our tests on 74 crystals, 83 quadrupole couplings of various elements lay typically 10% from the measured ones, and within 25% four times in five, though small ones can be far off."}, "notes": ["The gradients are for atoms at rest. Vzz is the tensor's principal value of largest size. A coupling is the size of eQVzz/h, for the isotope's tabulated quadrupole moment Q (Stone, IAEA, INDC(NDS)-0833, 2021). A site's number counts its element's sites in the structure's order."], "caution": "Some of these results are doubtful; see the notes after them.", "structure": {"cell": {"a": 9.368}, "sites": [["Cu", "4a", 0, 0, 0], ["Co", "16e", 0.3777, 0.3777, 0.3777], ["S", "16e", 0.1366, 0.1366, 0.1366], ["S", "16e", 0.6143, 0.6143, 0.6143]], "relaxed_in": "r²SCAN", "starting_structure": "a calculated one from the Alexandria database"}, "values": {"sites": {"Cu": {"Vzz_1e21_V_per_m2": 0.0}, "Co": {"Vzz_1e21_V_per_m2": -1.63, "asymmetry": 0.0, "Vzz_axis": "along ⟨111⟩", "isotope": "59Co", "quadrupole_coupling_size_MHz": 16.5, "highest_NQR_line_MHz": 3.55}, "S1": {"Vzz_1e21_V_per_m2": 0.85, "asymmetry": 0.0, "isotope": "33S", "quadrupole_coupling_size_MHz": 1.43, "highest_NQR_line_MHz": 0.713}, "S2": {"Vzz_1e21_V_per_m2": -2.69, "asymmetry": 0.0, "isotope": "33S", "quadrupole_coupling_size_MHz": 4.52, "highest_NQR_line_MHz": 2.26}}}, "ground_state": {"method": "r²SCAN", "program": "dft", "energy_above_hull_meV_per_atom": 64, "magnetic_order": "none"}, "notes_on_the_results": {"notes": ["Among the atoms of Co, Vzz lies along 4 different directions.", "By Löwdin's projections, Co's d orbitals hold 7.75 electrons, and dxy + dx²−y² − (dxz + dyz)/2 − dz² is −0.02, with z along the axis of Vzz. These counts move charge from anions to cations, so they compare only between sites with like neighbours, and to about 0.03 electron. A positive imbalance makes Vzz more positive, but uneven p orbitals, which aren't counted, often outweigh it.", "At S1 and S2, a coarser mesh of k-points may change the gradient by up to a quarter, or by 0.04 × 10²¹ V/m² where it is small."]}, "run_times": {"this_property": ["r²SCAN single point with electric field gradients, 2 runs (13 atoms): 16 s (432 k-points) and 22 s (1,024 k-points) on 4 vCPUs (AMD EPYC).", "r²SCAN single point (13 atoms, 432 k-points): 20 s on 4 vCPUs (AMD EPYC).", "Together these used 3.9 vCPU-minutes."]}}